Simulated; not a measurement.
{"material": "amorphous Si₅₄B₂₁Al₁₆Y₉ oxynitride with 47% N", "family": "silicate glasses and oxynitrides", "design": {"base": "Si", "second": "Y", "second_percent": 9, "third": "B", "third_percent": 21, "fourth": "Al", "fourth_percent": 16, "nitrogen": 47}, "nominal_atomic_percent": {"Al": 6.58, "B": 8.63, "N": 27.68, "O": 31.22, "Si": 22.19, "Y": 3.7}, "method": "One cell of this glass, which learned potentials quenched from the melt and DFT then relaxed. One cell's values scatter about the glass's. Springs kept the hot anions from pairing. So fast a quench leaves more disorder than a real glass has, and the composition may really crystallise or unmix. VASP then calculated the cells in r²SCAN+rVV10 at one k-point, without spin. A cell counts as relaxed if no force is over 0.15 eV/Å. A learned potential proposes how the ions follow a strain or a field, and directions in which it slides are pinned. That can leave one cell's modulus a fifth too high. The moduli are Voigt's averages, an upper bound. Neighbours are counted within 1.32 times the cation's usual distance to its three nearest anions, and their means are over the cations. The mean bond length averages each kind of bond's median. The formation energy is from the elements' crystals and molecules, whose runs had their own cutoff and k-meshes, with no correction. The electrons' responses are plain r²SCAN's. The spectrum is of independent electrons on a finer mesh, with the empty bands raised by HSE06's shift. Tauc's line is fitted where α is 30,000 to 200,000 per cm, and no gap is given where it ends well below the cells' lowest transitions. The index is at 633 nm, from ε∞ in a finite field, with that spectrum's dispersion.", "check_against_measurements": {"summary": "Against measurements on dense films and bulk glasses of oxides and oxynitrides, this method's mean error, and its root-mean-square error in a change, were: density 1% low and 5% (45 cases); Young's modulus 18% low and 21% (29 cases); index 1% high and 3% (34 cases); dielectric constant κ 3% low and 37% (76 cases); Tauc gap 13% low and 23% (31 cases, and 1 with no value). Over amorphous materials of all sorts, they were 1% high and 2% for 50 bond lengths, and 1% high and 13% for 53 coordination numbers. No formation energy or thermal conductivity was compared.", "properties": {"density": {"bar": "met", "least_change_taken_as_resolved": "12%"}, "Young's modulus": {"bar": "missed, with an error in a change of 21% (23% among films), against a bar of 11% and 64% for predicting no change", "least_change_taken_as_resolved": "26%"}, "refractive index": {"bar": "missed, with an error in a change of 4.1% among films, against a bar of 3.5% and 19% for predicting no change", "least_change_taken_as_resolved": "7%"}, "dielectric constant κ": {"bar": "missed, with an error in a change of 37% (45% among films), against a bar of 15% and 90% for predicting no change", "least_change_taken_as_resolved": "45%"}, "Tauc gap": {"bar": "missed, with an error in a change of 23%, against a bar of 9% and 39% for predicting no change", "least_change_taken_as_resolved": "26%"}, "mean bond length": {"bar": "missed, with an error in a change of 2.7% among films, against a bar of 2% and 22% for predicting no change", "least_change_taken_as_resolved": "4%"}, "mean coordination number": {"bar": "missed, with an error in a change of 13% (15% among films), against a bar of 10% and 69% for predicting no change", "least_change_taken_as_resolved": "17%"}}}, "caution": "Some of these results are doubtful; see the notes after them.", "atoms_in_the_cell": {"Al": 7, "B": 9, "N": 28, "O": 32, "Si": 22, "Y": 4}, "density_g_per_cm3": 2.913, "youngs_modulus_gpa": 122.7, "mean_coordination": 4.048, "mean_bond_length_angstrom": 1.778, "formation_energy_ev_per_atom": -2.017, "static_dielectric_constant": 8.255, "refractive_index": 1.819, "tauc_gap_ev": 4.293, "bulk_modulus_gpa": 91.467, "shear_modulus_gpa": 48.064, "electronic_dielectric_constant": 3.225, "hse06_gap_between_levels_at_gamma_ev": 3.905, "failures": [], "structure_from_the_learned_potential": {"cubic_cell_side_angstrom": 10.748, "positions_angstrom": {"Al": [[2.407, 3.664, 3.235], [5.668, 4.529, 9.296], [9.431, 0.05, 3.14], [2.447, 9.149, 5.238], [6.983, 0.763, 6.474], [6.229, 2.679, 1.084], [10.001, 8.423, 2.021]], "B": [[6.18, 5.5, 4.93], [2.818, 4.218, 9.443], [3.906, 4.717, 5.279], [7.995, 9.59, 8.354], [4.423, 7.337, 0.616], [3.603, 8.894, 7.56], [10.012, 0.21, 8.16], [5.453, 4.888, 1.395], [5.192, 9.115, 0.058]], "N": [[8.978, 10.537, 8.895], [4.615, 5.978, 1.342], [8.491, 4.916, 6.975], [0.564, 5.37, 6.922], [9.239, 8.991, 3.685], [9.085, 5.323, 9.745], [5.457, 10.375, 10.157], [5.21, 7.791, 10.117], [2.246, 2.37, 1.839], [2.24, 4.423, 0.039], [3.294, 1.061, 8.358], [9.992, 10.145, 1.339], [5.632, 9.57, 3.851], [2.773, 0.076, 0.217], [7.905, 2.199, 0.655], [2.877, 7.161, 0.248], [4.7, 8.655, 1.348], [0.48, 0.487, 7.705], [2.262, 5.534, 2.628], [1.833, 3.694, 8.556], [10.577, 1.045, 4.633], [3.135, 9.122, 8.869], [3.902, 3.595, 4.349], [2.614, 0.151, 5.726], [1.43, 2.372, 6.591], [6.604, 4.051, 5.003], [9.603, 7.058, 5.492], [2.953, 4.938, 6.302]], "O": [[2.221, 6.625, 8.358], [7.418, 6.843, 0.453], [5.314, 1.27, 6.428], [0.596, 7.734, 3.143], [4.033, 4.573, 9.047], [5.804, 3.966, 2.422], [9.427, 2.409, 2.857], [9.9, 6.941, 1.076], [5.899, 1.736, 3.577], [8.566, 4.691, 1.629], [4.536, 9.72, 7.024], [1.101, 1.827, 9.977], [9.45, 3.853, 5.088], [0.726, 8.098, 9.757], [3.028, 8.011, 6.588], [7.718, 8.496, 9.157], [0.707, 9.175, 5.356], [4.84, 5.73, 5.158], [3.089, 8.349, 3.627], [6.967, 6.504, 4.654], [4.769, 1.802, 1.072], [6.979, 3.62, 8.665], [7.384, 9.843, 7.171], [7.543, 0.165, 4.927], [10.568, 3.391, 0.742], [3.559, 0.056, 2.738], [7.986, 2.173, 6.576], [1.745, 6.791, 5.053], [7.658, 0.153, 2.476], [5.956, 4.269, 0.253], [6.67, 6.011, 8.804], [0.912, 3.595, 4.08]], "Si": [[8.76, 5.924, 0.576], [10.366, 2.686, 4.199], [10.421, 8.187, 4.596], [7.972, 3.625, 5.936], [2.311, 7.812, 9.55], [2.925, 5.686, 1.076], [2.023, 6.948, 3.476], [6.747, 7.345, 9.803], [4.316, 9.351, 2.831], [6.53, 0.223, 3.659], [1.357, 2.914, 0.507], [1.714, 1.883, 8.333], [2.151, 6.437, 6.647], [1.672, 3.984, 6.864], [3.356, 1.069, 1.458], [7.995, 4.88, 8.569], [5.502, 3.251, 3.961], [9.821, 5.563, 6.111], [3.803, 10.648, 9.639], [3.93, 0.525, 6.801], [1.02, 0.85, 5.895], [9.069, 3.14, 1.4]], "Y": [[7.457, 8.499, 5.051], [7.777, 0.039, 0.272], [0.467, 5.586, 9.415], [0.686, 10.253, 10.414]]}}, "structure_relaxed_by_dft": {"cubic_cell_side_angstrom": 10.724, "positions_angstrom": {"Al": [[2.376, 3.628, 3.226], [5.664, 4.485, 9.286], [9.429, 0.071, 3.116], [2.469, 9.137, 5.209], [6.986, 0.762, 6.459], [6.202, 2.665, 1.144], [9.994, 8.411, 1.996]], "B": [[6.126, 5.484, 4.991], [2.814, 4.225, 9.419], [3.86, 4.673, 5.224], [7.987, 9.555, 8.35], [4.43, 7.325, 0.612], [3.602, 8.885, 7.549], [9.992, 0.183, 8.104], [5.462, 4.891, 1.409], [5.186, 9.102, 0.04]], "N": [[8.983, 10.49, 8.877], [4.611, 5.971, 1.353], [8.496, 4.9, 6.972], [0.573, 5.377, 6.901], [9.234, 8.985, 3.651], [9.058, 5.288, 9.745], [5.443, 10.366, 10.116], [5.197, 7.779, 10.07], [2.189, 2.348, 1.836], [2.237, 4.418, 0.041], [3.294, 1.08, 8.324], [9.991, 10.138, 1.308], [5.609, 9.558, 3.864], [2.748, 0.09, 0.202], [7.875, 2.206, 0.649], [2.87, 7.163, 0.265], [4.714, 8.654, 1.338], [0.496, 0.409, 7.659], [2.245, 5.503, 2.629], [1.828, 3.702, 8.533], [10.544, 1.031, 4.617], [3.108, 9.121, 8.847], [3.863, 3.519, 4.335], [2.622, 0.169, 5.696], [1.365, 2.362, 6.595], [6.55, 4.041, 5.05], [9.594, 7.087, 5.497], [2.954, 4.907, 6.274]], "O": [[2.269, 6.594, 8.336], [7.381, 6.814, 0.462], [5.317, 1.278, 6.374], [0.606, 7.722, 3.122], [4.035, 4.572, 9.034], [5.802, 3.978, 2.451], [9.411, 2.383, 2.84], [9.885, 6.918, 1.06], [5.941, 1.75, 3.523], [8.538, 4.687, 1.666], [4.532, 9.717, 7.018], [1.069, 1.831, 9.933], [9.399, 3.843, 5.048], [0.715, 8.025, 9.705], [3.042, 7.997, 6.563], [7.72, 8.438, 9.12], [0.724, 9.194, 5.323], [4.765, 5.708, 5.013], [3.094, 8.324, 3.611], [6.938, 6.507, 4.903], [4.721, 1.823, 1.084], [6.97, 3.575, 8.638], [7.379, 9.831, 7.165], [7.551, 0.179, 4.908], [10.527, 3.407, 0.731], [3.532, 0.053, 2.731], [7.999, 2.162, 6.571], [1.74, 6.795, 5.047], [7.642, 0.122, 2.451], [5.953, 4.25, 0.269], [6.654, 5.971, 8.782], [0.9, 3.588, 4.1]], "Si": [[8.726, 5.902, 0.59], [10.328, 2.673, 4.199], [10.415, 8.196, 4.572], [7.956, 3.619, 5.937], [2.324, 7.786, 9.524], [2.924, 5.679, 1.088], [2.027, 6.928, 3.468], [6.729, 7.312, 9.77], [4.316, 9.337, 2.821], [6.53, 0.218, 3.645], [1.335, 2.915, 0.494], [1.71, 1.894, 8.31], [2.178, 6.421, 6.627], [1.652, 3.974, 6.844], [3.314, 1.07, 1.457], [7.985, 4.843, 8.557], [5.48, 3.233, 3.972], [9.801, 5.587, 6.112], [3.794, 10.646, 9.609], [3.928, 0.549, 6.766], [1.007, 0.82, 5.877], [9.038, 3.137, 1.399]], "Y": [[7.464, 8.498, 5.072], [7.767, 0.059, 0.265], [0.46, 5.623, 9.42], [0.67, 10.214, 10.337]]}}, "notes_on_the_results": {"known_limit": "Over the 6 cells of amorphous Si₅₄B₂₁Al₁₆Y₉ oxynitride with 47% N, 7 of the 52 B atoms have only two neighbours. The learned potential's fast quench often leaves such atoms, so boron's coordination here, and the properties that depend on it, needn't be a real glass's."}, "run_times": ["melt and quench on the learned potential PET-MAD-S 1.6 (with VASP's single points, to correct its pressure), 6 runs (100 to 102 atoms): 5,002 to 6,083 s each on 4 vCPUs (AMD EPYC, Intel Xeon).", "r²SCAN+rVV10 relaxation in VASP, 6 runs (100 to 102 atoms): 202 to 717 s each on 16 vCPUs (AMD EPYC, Intel Xeon).", "r²SCAN response to a field in VASP, 4 runs (100 to 102 atoms): 658 to 1,582 s each on 16 vCPUs (AMD EPYC, Intel Xeon).", "r²SCAN+rVV10 force constants in VASP, 4 runs (100 to 102 atoms): 645 to 818 s each on 16 vCPUs (AMD EPYC, Intel Xeon).", "r²SCAN+rVV10 elastic constants in VASP, 6 runs (100 to 102 atoms): 588 to 1,280 s each on 16 vCPUs (AMD EPYC, Intel Xeon).", "HSE06 levels in VASP, 4 runs (100 to 102 atoms): 114 to 254 s each on 16 vCPUs (AMD EPYC, Intel Xeon).", "r²SCAN optical spectrum in VASP, 4 runs (100 to 102 atoms): 377 to 656 s each on 16 vCPUs (AMD EPYC, Intel Xeon)."]}